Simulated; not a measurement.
{"formula": "Cu3Nb2O8", "space_group": "P-1", "property": "lattice thermal conductivity", "of": {"temperature_K": 300}, "method": {"name": "the phonons' Boltzmann equation with three-phonon, four-phonon and isotope scattering but none by spins, and wave-like tunnelling between branches, on forces from r²SCAN", "program": "The DFT code, phono3py 4.13 and FourPhonon 1.3, with our own scripts for the force constants", "known_error": "In our test of r²SCAN near 300 K on 44 crystals that are bonded in three dimensions, it lay typically 13% above single crystals' measured values and 50% above polycrystals', and one in ten was off by a factor of 2. None of those was a metal or a magnet, or held hydrogen."}, "notes": ["The crystal is taken as perfectly ordered, and any mixing of its elements on one kind of site, as in a solid solution, would usually lower the conductivity, and greatly if their masses differ widely.", "The conductivity is a mean over directions, for the perfect lattice as it is at 0 K, whether or not that survives to this temperature.", "The force constants were fitted to the forces in 70 randomly displaced supercells, with Born charges found by perturbation theory with PBEsol+U, on the crystal as relaxed in that.", "The forces are those of the antiferromagnetic state that was calculated, at 0 K. Heat that the spins carry is left out, and so is their scattering of phonons. That scattering would lower the lattice's part, above all where the spins are disordered. In our test at 300 K, MnF₂, MnO and MnTe, and NiO and Fe₂O₃ with a U, came out at 0.7 to 1.4 times their measured conductivities, but Cr₂O₃ at 3.4 times.", "The strongest bonds set the cubic forces' share, which says little of a loosely held atom.", "The carriers' medians are weighted by the heat that each mode carries, and that of the free path needn't be the product of the other two. These medians follow whichever modes still carry the heat, so more scattering can raise them.", "The carriers' speed along a direction is only its part that way, and the figures that name no direction are of the mean.", "Branches are counted from the lowest at each wavevector.", "The phonons' mesh has 567 wavevectors, and a listed mode's share of the heat is that of all its equivalent wavevectors together. The modes nearest Γ also stand for the longer waves that the mesh misses, so their shares, and those of the lowest frequencies, depend on the mesh.", "Tunnelling between branches is in the conductivity, and is left out of the shares of the heat and of the medians. Tunnelling isn't calculated again for any figure in grains, with one isotope or without four-phonon scattering.", "The grains' walls are taken to scatter every phonon.", "The heat capacity and the diffusivity too are the vibrations' alone.", "Wavevectors q are in the reciprocal axes of the conventional cell.", "The remaining notes are on the crystal's structure and ground state.", "r²SCAN can choose the wrong magnetic order, or give one to a crystal that really has none."], "caution": "The crystal's structure or ground state is in some doubt; see the notes after the results.", "structure": {"cell": {"a": 5.185, "b": 5.467, "c": 6.037, "alpha": 73.08, "beta": 82.57, "gamma": 66.14}, "sites": [["Cu", "1a", 0, 0, 0], ["Cu", "2i", 0.4613, 0.0685, 0.24], ["Nb", "2i", 0.2202, 0.542, 0.6538], ["O", "2i", 0.1711, 0.3112, 0.4008], ["O", "2i", 0.2384, 0.2021, 0.8987], ["O", "2i", 0.2655, 0.7448, 0.833], ["O", "2i", 0.3621, 0.7379, 0.3689]], "relaxed_in": "r²SCAN", "starting_structure": "a calculated one from the Materials Project"}, "values": {"conductivity_W_per_m_K": 7.3, "conductivity_by_axis_W_per_m_K": {"a": 8.7, "b": 8.5, "c": 5.8}, "principal_conductivities_W_per_m_K": [3.8, 8.4, 9.8], "isotopically_pure_conductivity_W_per_m_K": 7.4, "conductivity_in_100_nm_grains_W_per_m_K": 4.9, "lattice_thermal_diffusivity_mm2_per_s": 2.6, "isochoric_heat_capacity_MJ_per_m3_K": 2.78, "heat_carriers": {"median_free_path_nm": 40, "median_speed_km_per_s": 2.9, "median_lifetime_ps": 12, "percent_of_heat_capacity_that_carries_half_the_heat": 0.86}, "heat_carriers_along_the_best_direction": {"median_speed_km_per_s": 2.2, "median_lifetime_ps": 12, "percent_of_heat_capacity_that_carries_half_the_heat": 0.48}, "heat_carriers_along_the_worst_direction": {"median_speed_km_per_s": 1.7, "median_lifetime_ps": 13, "percent_of_heat_capacity_that_carries_half_the_heat": 0.47}, "frequency_below_which_heat_is_carried_cm-1": {"50%": 63, "90%": 189}, "percent_of_heat_by_frequency_cm-1": {"0 to 50": 37, "50 to 100": 40, "100 to 150": 9, "150 to 200": 5, "200 to 250": 3, "250 to 300": 2, "over 300": 5}, "percent_of_heat_by_branch": {"1": 26, "2": 30, "3": 22, "4": 3, "5": 2, "6": 2, "7 to 39": 15}, "modes_that_carry_the_most_heat": [{"branch": 3, "at": "q = (1/9, 0, 0)", "equivalent_wavevectors": 2, "frequency_cm-1": 49, "speed_km_per_s": 6.8, "lifetime_ps": 31, "percent_of_heat": 3.5}, {"branch": 3, "at": "q = (0, 0, 1/7)", "equivalent_wavevectors": 2, "frequency_cm-1": 44, "speed_km_per_s": 6.1, "lifetime_ps": 23, "percent_of_heat": 2.3}, {"branch": 2, "at": "q = (1/9, 0, 0)", "equivalent_wavevectors": 2, "frequency_cm-1": 27, "speed_km_per_s": 3.6, "lifetime_ps": 63, "percent_of_heat": 2.0}, {"branch": 2, "at": "q = (1/9, 1/9, 0)", "equivalent_wavevectors": 2, "frequency_cm-1": 32, "speed_km_per_s": 3.6, "lifetime_ps": 58, "percent_of_heat": 1.9}, {"branch": 1, "at": "q = (1/9, 0, 0)", "equivalent_wavevectors": 2, "frequency_cm-1": 24, "speed_km_per_s": 3.1, "lifetime_ps": 82, "percent_of_heat": 1.9}, {"branch": 3, "at": "q = (0, 1/9, 0)", "equivalent_wavevectors": 2, "frequency_cm-1": 48, "speed_km_per_s": 6.4, "lifetime_ps": 19, "percent_of_heat": 1.9}, {"branch": 2, "at": "q = (0, 1/9, 1/7)", "equivalent_wavevectors": 2, "frequency_cm-1": 36, "speed_km_per_s": 3.7, "lifetime_ps": 54, "percent_of_heat": 1.9}, {"branch": 1, "at": "q = (1/9, 1/9, 0)", "equivalent_wavevectors": 2, "frequency_cm-1": 24, "speed_km_per_s": 2.8, "lifetime_ps": 88, "percent_of_heat": 1.7}], "heat_capacity_weighted_anharmonic_linewidth_percent_of_frequency": 2.3, "cubic_forces_at_classical_thermal_displacements_percent_of_harmonic": 16, "four_phonon_percent_of_heat_carrying_phonons_scattering": 7, "tunnelling_percent_of_conductivity": 6}, "measured": ["Measured: thermal conductivity 6.1 W/(m K) (polycrystal, 95% dense, 295 K, xenon flash)."], "ground_state": {"method": "r²SCAN", "program": "dft", "energy_above_hull_meV_per_atom": 28, "magnetic_order": "antiferromagnetic"}, "notes_on_the_results": {"notes": ["The direction of the lowest principal value lies 33° from the normal to a and b.", "The conductivity would be 7% higher without four-phonon scattering, and unchanged in the relaxation-time approximation.", "Our own correction for the longest sound waves, which phono3py's mesh samples poorly, gives 14% of the conductivity.", "A separate calculation of its harmonic spectrum, by frozen waves, found no imaginary mode at its own wavevectors.", "The remaining notes are on the crystal's structure and ground state.", "Without a U, the gap in r²SCAN of a compound with moments on an open d shell can be several times too narrow."]}, "run_times": {"this_property": ["Drawing of randomly displaced supercells: 4 s on 4 vCPUs (AMD EPYC).", "r²SCAN single point, 74 runs (spin-polarised): from 22 s (78 atoms, 6 k-points) to 2.5 min (130 atoms, 12 k-points) on 16 vCPUs, summing to 78 min.", "PBEsol+U single point, 2 runs (26 atoms, 32 k-points, spin-polarised): 10 to 13 s each on 4 vCPUs (AMD EPYC).", "PBEsol+U single point (26 atoms, 144 k-points, spin-polarised): 20 s on 16 vCPUs (AMD EPYC).", "PBEsol+U search for the lowest filling of the orbitals (26 atoms, 12 k-points, spin-polarised, light settings): 15 s on 4 vCPUs (AMD EPYC).", "PBEsol+U relaxation (26 atoms, 32 k-points, spin-polarised, 7 steps): 18 s on 16 vCPUs (AMD EPYC).", "PBEsol+U single point with band energies, 3 runs (26 atoms, 144 k-points, spin-polarised): from 31 s (bands at 60 k-points) to 48 s (bands at 146 k-points) on 16 vCPUs, summing to 2.0 min.", "PBEsol+U DFPT permittivity and Born charges with their ground state (26 atoms, 60 k-points, 144-point k-mesh for the field's response in a reduced basis, spin-polarised): 6.2 min on 32 vCPUs (AMD EPYC).", "phono3py and FourPhonon, phonon Boltzmann transport with three-phonon scattering and randomly sampled four-phonon processes, after a fit of force constants to given forces (13 atoms, 567 three-phonon q-points): 7.3 min on 16 vCPUs (AMD EPYC).", "Together these used 27 vCPU-hours."]}}